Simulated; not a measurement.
{"formula": "Sr2Ag3ZnGe4", "space_group": "P-4m2", "property": "electric field gradients and quadrupole couplings", "method": {"name": "r²SCAN", "program": "dft", "known_error": "In our tests on 74 crystals, 83 quadrupole couplings of various elements lay typically 10% from the measured ones, and within 25% four times in five, though small ones can be far off."}, "notes": ["The gradients are for atoms at rest. Vzz is the tensor's principal value of largest size. A coupling is the size of eQVzz/h, for the isotope's tabulated quadrupole moment Q (Stone, IAEA, INDC(NDS)-0833, 2021). A site's number counts its element's sites in the structure's order."], "caution": "Some of these results are doubtful; see the notes after them.", "structure": {"cell": {"a": 4.386, "c": 11.121}, "sites": [["Sr", "2g", 0, 0.5, 0.2458], ["Ag", "1a", 0, 0, 0], ["Ag", "2g", 0, 0.5, 0.637], ["Zn", "1b", 0.5, 0.5, 0], ["Ge", "1c", 0.5, 0.5, 0.5], ["Ge", "1d", 0, 0, 0.5], ["Ge", "2g", 0, 0.5, 0.8689]], "relaxed_in": "r²SCAN", "starting_structure": "a calculated one from the Alexandria database"}, "values": {"sites": {"Sr": {"Vzz_1e21_V_per_m2": 2.55, "asymmetry": 0.28, "isotope": "87Sr", "quadrupole_coupling_size_MHz": 18.8, "highest_NQR_line_MHz": 3.11}, "Ag1": {"Vzz_1e21_V_per_m2": -1.61, "asymmetry": 0.0}, "Ag2": {"Vzz_1e21_V_per_m2": -4.66, "asymmetry": 0.04}, "Zn": {"Vzz_1e21_V_per_m2": -1.34, "asymmetry": 0.0, "Vzz_axis": "along c", "isotope": "67Zn", "quadrupole_coupling_size_MHz": 3.94, "highest_NQR_line_MHz": 1.18}, "Ge1": {"Vzz_1e21_V_per_m2": -10.9, "asymmetry": 0.0, "isotope": "73Ge", "quadrupole_coupling_size_MHz": 51.5, "highest_NQR_line_MHz": 8.59}, "Ge2": {"Vzz_1e21_V_per_m2": -9.7, "asymmetry": 0.0, "isotope": "73Ge", "quadrupole_coupling_size_MHz": 46.0, "highest_NQR_line_MHz": 7.66}, "Ge3": {"Vzz_1e21_V_per_m2": -0.4, "asymmetry": 0.58, "isotope": "73Ge", "quadrupole_coupling_size_MHz": 1.91, "highest_NQR_line_MHz": 0.31}}}, "ground_state": {"method": "r²SCAN", "program": "dft", "energy_above_hull_meV_per_atom": 72, "magnetic_order": "none"}, "notes_on_the_results": {"notes": ["At Zn, a coarser mesh of k-points changes the gradient by 5%.", "At Sr, Ag1, Ag2, Ge1, Ge2 and Ge3, a coarser mesh of k-points may change the gradient by up to a quarter, or by 0.04 × 10²¹ V/m² where it is small."]}, "run_times": {"this_property": ["r²SCAN single point with electric field gradients (10 atoms, 1,960 k-points): 29 s on 16 vCPUs (AMD EPYC).", "r²SCAN single point with electric field gradients (10 atoms, 800 k-points): 59 s on 4 vCPUs (AMD EPYC).", "Together these used 12 vCPU-minutes."]}}